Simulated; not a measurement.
{"material": "AlN with Er on 8.33% of the cation sites, stress-free", "wanted": "its permittivity, stiffness and piezoelectric constants", "series": ["AlN with 4 X on cation sites, in a cell of 48 formula units, stress-free: the element X changes", "AlN with n Er on cation sites, in a cell of 48 formula units, stress-free: the number n changes"], "method": "Plane-wave PAW DFT in our DFT code, at 0 K, in a neutral periodic cell of 48 formula units, Al44Er4N48, with a smooth cutoff centred at 570 eV (510 in HSE06). Structures were searched with the learned potential PET-MAD, and relaxed on the forces of r²SCAN+rVV10. The cations are in one fixed quasi-random arrangement. The cell's a and c are relaxed, and it keeps its hexagonal shape. The 4f shell of Er is held in the core. Values in r²SCAN, PBEsol, LDA and HSE06 are each relaxed again in that functional, on its own lattice. Gaps are between the last filled and the first empty level on four k-points that include Γ, after a search for lower electronic states. Optical permittivities and Born charges are by perturbation theory, on k-points that our DFT code refines. The ions' harmonic response, the stiffness and the Berry phases are by finite differences on the k-point (¼, ¼, ¼), and in HSE06 on those four points.", "definitions": "Permittivities are relative and at fixed strain, stiffnesses are at fixed field, and piezoelectric constants are the proper ones. All are those of one domain, with no part from moving walls, hopping defects or a change of phase. Axis 3 is c, from a cation to the anion that it bonds along c, and the tensors are averaged about it. d33f = e33/C33 and e31f = e31 − e33·C13/C33 are a clamped film's, kt² = e33²/(e33² + ε₀·ε33·C33), and the sound speed is the longitudinal one at open circuit. The effective polar frequency is that at which one vibration with all the Born charges' strength would give the ions' part of the permittivity. The shifts are means along axis 3, for a field or a strain along it, and linearity is tested only there. Coordinations are Hoppe's effective ones.", "known_errors": ["Mean errors of r²SCAN+rVV10 against measurements at room temperature, with marks that were set beforehand: undoped wurtzites' stiffness, 5% on 15 values (mark 10%); undoped wurtzites' piezoelectric constants, 17% on 6 values (mark 20%); undoped wurtzites' static permittivity, 8% on 5 values (mark 15%); AlScN's stiffness, 5% on 14 values (mark 10%) and 8% on 6 changes with doping (mark 50%); AlScN's piezoelectric constants e, 10% on 11 values (mark 20%) and 22% on 2 changes with doping (mark 50%); AlScN's piezoelectric constants d, 13% on 7 values (mark 30%); d33 in wurtzite alloys other than AlScN, 57% on 4 values (mark 30%), which misses; their gain in d33, 37% on 6 changes with doping (mark 50%); AlN alloys' coupling, 36% on 7 values (mark 30%) and 65% on 2 changes with doping (mark 50%), which misses; AlN alloys' sound speed, 6% on 5 values (mark 7%) and 20% on 3 changes with doping (mark 50%); AlN alloys' static permittivity, 19% on 8 values (mark 20%); wurtzites' optical permittivity, 12% on 11 values (mark 10%) and 37% on 5 changes with doping (mark 50%), which misses.", "For AlN and its alloys alone, the sizes were off by these amounts: static permittivity −35 to +15% (9 values); constants e −13 to +24% (14 values); constants d −22 to +28% (9 values); coupling −4 to +94% (7 values); stiffness −16 to +14% (19 values); optical permittivity −6 to −3% (3 values).", "Most alloys' measured values are films' or resonators', and laboratories differ by up to about half, so that error may not all be the method's. Strained films, GaN's piezoelectric constants and hosts other than AlN, GaN and ZnO weren't checked against measurements.", "Against denser k-meshes, in three alloys, the semilocal permittivities, stiffnesses and e33 moved by 0.2% at most, and the shears' e by under 2%.", "In 8 polar cells VASP, along our DFT code's patterns of shifts, differed on average by 12.6% in the ions' part of ε33, 1.2% in e33 and 0.3% in C33.", "In 12 nitride alloys, the standard deviation between two or three quasi-random arrangements was 0 to 8% in e33, 1 to 12% in d33f and 0 to 5% in ε33."], "phases": {"wurtzite": {"static_permittivity_33": {"r²SCAN+rVV10": 10.09, "r²SCAN": 10.12, "PBEsol": 10.78, "LDA": 10.51, "HSE06": 10.09}, "static_permittivity_11": {"r²SCAN+rVV10": 8.32, "r²SCAN": 8.34, "PBEsol": 8.83, "LDA": 8.64, "HSE06": 8.26}, "optical_permittivity_33": {"r²SCAN+rVV10": 4.62, "r²SCAN": 4.61, "PBEsol": 5.05, "LDA": 4.95, "HSE06": 4.52}, "optical_permittivity_11": {"r²SCAN+rVV10": 4.45, "r²SCAN": 4.43, "PBEsol": 4.83, "LDA": 4.75, "HSE06": 4.35}, "e33_C_per_m2": {"r²SCAN+rVV10": 1.69, "r²SCAN": 1.64, "PBEsol": 1.78, "LDA": 1.84, "HSE06": 1.71}, "e31_C_per_m2": {"r²SCAN+rVV10": -0.65, "r²SCAN": -0.63, "PBEsol": -0.69, "LDA": -0.71, "HSE06": -0.65}, "e15_C_per_m2": {"r²SCAN+rVV10": -0.32, "r²SCAN": -0.31, "PBEsol": -0.34, "LDA": -0.36, "HSE06": -0.32}, "d33_pm_per_V": {"r²SCAN+rVV10": 7.2, "r²SCAN": 6.9, "PBEsol": 8.6, "LDA": 8.5, "HSE06": 7.4}, "d31_pm_per_V": {"r²SCAN+rVV10": -3.0, "r²SCAN": -2.8, "PBEsol": -3.5, "LDA": -3.5, "HSE06": -3.0}, "d15_pm_per_V": {"r²SCAN+rVV10": -2.9, "r²SCAN": -2.8, "PBEsol": -3.4, "LDA": -3.5, "HSE06": -2.9}, "d33f_pm_per_V": {"r²SCAN+rVV10": 5.12, "r²SCAN": 4.97, "PBEsol": 5.87, "LDA": 5.83, "HSE06": 5.25}, "e31f_C_per_m2": {"r²SCAN+rVV10": -1.25, "r²SCAN": -1.2, "PBEsol": -1.36, "LDA": -1.43, "HSE06": -1.27}, "thickness_coupling_kt2_percent": {"r²SCAN+rVV10": 8.8, "r²SCAN": 8.3, "PBEsol": 9.9, "LDA": 10.4, "HSE06": 9.2}, "C33_GPa": {"r²SCAN+rVV10": 330, "r²SCAN": 330, "PBEsol": 303, "LDA": 317, "HSE06": 326}, "C11_GPa": {"r²SCAN+rVV10": 362, "r²SCAN": 361, "PBEsol": 337, "LDA": 353, "HSE06": 361}, "C12_GPa": {"r²SCAN+rVV10": 142, "r²SCAN": 138, "PBEsol": 137, "LDA": 145, "HSE06": 141}, "C13_GPa": {"r²SCAN+rVV10": 116, "r²SCAN": 114, "PBEsol": 115, "LDA": 122, "HSE06": 117}, "C44_GPa": {"r²SCAN+rVV10": 110, "r²SCAN": 111, "PBEsol": 101, "LDA": 105, "HSE06": 111}, "sound_speed_along_c_km_per_s": {"r²SCAN+rVV10": 9.49, "r²SCAN": 9.48, "PBEsol": 9.16, "LDA": 9.28, "HSE06": 9.45}, "gap_eV": {"r²SCAN+rVV10": 4.27, "r²SCAN": 4.28, "PBEsol": 3.57, "LDA": 3.81, "HSE06": 5.02}, "lattice_constants_A": {"r²SCAN+rVV10": [3.163, 5.018], "r²SCAN": [3.167, 5.026], "PBEsol": [3.171, 5.023], "LDA": [3.146, 4.983], "HSE06": [3.165, 5.014]}, "what_explains_them_in_r²SCAN+rVV10": {"c_over_a": 1.587, "mean_u": 0.3843, "least_and_most_buckling_of_a_column_A": [0.42, 0.64], "volume_per_cation_site_A3": 21.73, "density_g_per_cm3": 4.025, "by_element": {"Al": {"coordination": 4.0, "bond_A": 1.898, "bader_charge_e": 2.5, "born_charge_11_33_e": [2.56, 2.71], "shift_against_N_pm_per_MV_per_cm": 0.22, "shift_against_N_pm_per_percent_of_strain": 0.9}, "Er": {"coordination": 4.0, "bond_A": 2.174, "bader_charge_e": 1.9, "born_charge_11_33_e": [2.99, 3.22], "shift_against_N_pm_per_MV_per_cm": 0.36, "shift_against_N_pm_per_percent_of_strain": 2.67}, "N": {"coordination": 3.8, "bond_A": 1.906, "bader_charge_e": -2.45, "born_charge_11_33_e": [-2.59, -2.75]}}, "largest_shear_stress_that_the_held_shape_leaves_GPa": 0.5, "effective_polar_frequency_11_33_per_cm": [643, 574], "ions'_part_of_the_permittivity_33": {"linear": 5.47, "between fields of ±1 MV/cm": 5.46}, "with_the_ions_clamped": {"e33_C_per_m2": -0.46, "C33_GPa": 440}, "ions'_part_of_e33_C_per_m2": {"linear": 2.15, "between strains of ±0.5%": 2.15}}}}, "changes": {"from": "AlN, stress-free", "the wurtzite phase's static permittivity along c": {"r²SCAN+rVV10": 0.94, "r²SCAN": 0.95, "PBEsol": 0.99, "LDA": 0.98, "HSE06": 0.94, "methods_agree_on_the_sign": "yes"}, "the wurtzite phase's e33, in C/m²": {"r²SCAN+rVV10": 0.18, "r²SCAN": 0.18, "PBEsol": 0.19, "LDA": 0.2, "HSE06": 0.18, "methods_agree_on_the_sign": "yes"}, "the wurtzite phase's d33 with its plane clamped, in pm/V": {"r²SCAN+rVV10": 1.2, "r²SCAN": 1.16, "PBEsol": 1.39, "LDA": 1.4, "HSE06": 1.23, "methods_agree_on_the_sign": "yes"}, "the wurtzite phase's thickness coupling kt², in %": {"r²SCAN+rVV10": 2.0, "r²SCAN": 1.9, "PBEsol": 2.3, "LDA": 2.5, "HSE06": 2.1, "methods_agree_on_the_sign": "yes"}, "the wurtzite phase's C33, in GPa": {"r²SCAN+rVV10": -54, "r²SCAN": -54, "PBEsol": -51, "LDA": -54, "HSE06": -55, "methods_agree_on_the_sign": "yes"}}, "r²SCAN+rVV10_structure_of_the_wurtzite_phase": {"cell_A": [[9.488, 0.0, 0.0], [0.0, 10.956, 0.0], [0.0, 0.0, 10.036]], "fractional_positions": {"Al": "0.9988 0.0024 0.0002; 0.1649 0.2505 0.9990; 0.0015 0.1668 0.2507; 0.1570 0.4146 0.2463; 0.9935 0.9993 0.5007; 0.1595 0.2521 0.5000; 0.9996 0.1671 0.7495; 0.1616 0.4185 0.7547; 0.9981 0.5009 0.9999; 0.1641 0.7496 0.0007; 0.0032 0.6676 0.2503; 0.1587 0.9157 0.2451; 0.9928 0.4979 0.5015; 0.1584 0.7542 0.5005; 0.0009 0.6655 0.7499; 0.1621 0.9162 0.7571; 0.3321 0.0003 0.0025; 0.5007 0.2464 0.0064; 0.3295 0.1727 0.2466; 0.5075 0.4074 0.2486; 0.5070 0.2441 0.4946; 0.3308 0.1606 0.7548; 0.3310 0.5019 0.0100; 0.4955 0.7529 0.9944; 0.3283 0.6794 0.2478; 0.5022 0.9202 0.2445; 0.5062 0.7540 0.5073; 0.3267 0.6717 0.7534; 0.5010 0.9173 0.7562; 0.6690 0.0005 0.9994; 0.8342 0.2489 0.0000; 0.6706 0.1632 0.2497; 0.8368 0.4101 0.2511; 0.6749 0.9967 0.4997; 0.8335 0.2483 0.4995; 0.6687 0.1588 0.7487; 0.8392 0.4154 0.7517; 0.6698 0.4954 0.0023; 0.8397 0.7537 0.9966; 0.8392 0.9210 0.2497; 0.6789 0.4987 0.5047; 0.8359 0.7506 0.5065; 0.6723 0.6700 0.7521; 0.8361 0.9174 0.7511", "Er": "0.3330 0.9994 0.4914; 0.4994 0.4114 0.7481; 0.3296 0.5034 0.4795; 0.6664 0.6694 0.2449", "N": "0.0001 0.0054 0.1883; 0.1636 0.2512 0.1869; 0.9983 0.1634 0.4423; 0.1382 0.4075 0.4315; 0.0003 0.0016 0.6921; 0.1675 0.2508 0.6932; 0.9999 0.1673 0.9391; 0.1660 0.4176 0.9466; 0.9960 0.5021 0.1888; 0.1630 0.7503 0.1882; 0.9978 0.6630 0.4427; 0.1404 0.9100 0.4314; 0.9998 0.4993 0.6922; 0.1625 0.7541 0.6919; 0.0009 0.6654 0.9388; 0.1642 0.9165 0.9473; 0.3298 0.0033 0.1993; 0.5019 0.2427 0.1936; 0.3303 0.1915 0.4324; 0.5268 0.4070 0.4422; 0.3296 0.9946 0.7108; 0.4990 0.2218 0.6815; 0.3329 0.1677 0.9454; 0.4968 0.4155 0.9653; 0.3331 0.5022 0.2084; 0.4794 0.7631 0.1781; 0.3336 0.6983 0.4357; 0.5261 0.9084 0.4313; 0.3125 0.5113 0.6968; 0.4994 0.7506 0.6991; 0.3302 0.6666 0.9434; 0.5012 0.9200 0.9442; 0.6706 0.9994 0.1880; 0.8362 0.2462 0.1908; 0.6721 0.1605 0.4393; 0.8346 0.4130 0.4409; 0.6693 0.9943 0.6913; 0.8320 0.2489 0.6909; 0.6668 0.1671 0.9402; 0.8350 0.4143 0.9407; 0.6718 0.4795 0.1872; 0.8558 0.7625 0.1832; 0.6691 0.6651 0.4631; 0.8349 0.9137 0.4410; 0.6880 0.5085 0.6922; 0.8380 0.7531 0.6963; 0.6680 0.6667 0.9489; 0.8345 0.9192 0.9395"}}, "run_times": ["one phase's search with PET-MAD, and its r²SCAN+rVV10 relaxations in our DFT code (96 atoms): 144 s on 4 vCPUs (AMD EPYC).", "one phase's search with PET-MAD, and its r²SCAN+rVV10 relaxations in our DFT code (96 atoms): 184 s on 8 vCPUs (AMD EPYC).", "r²SCAN+rVV10 relaxations and responses to fields and strains, for 1 phase, in our DFT code (96 atoms): 746 s on 8 vCPUs (AMD EPYC).", "the phases relaxed again in r²SCAN, in our DFT code, with steps from PET-MAD (96 atoms): 42 s on 4 vCPUs (AMD EPYC).", "r²SCAN relaxations and responses to fields and strains, for 1 phase, in our DFT code (96 atoms): 620 s on 8 vCPUs (AMD EPYC).", "the phases relaxed again in PBEsol, in our DFT code, with steps from PET-MAD (96 atoms): 33 s on 4 vCPUs (AMD EPYC).", "PBEsol relaxations and responses to fields and strains, for 1 phase, in our DFT code (96 atoms): 358 s on 8 vCPUs (AMD EPYC).", "the phases relaxed again in LDA, in our DFT code, with steps from PET-MAD (96 atoms): 39 s on 4 vCPUs (AMD EPYC).", "LDA relaxations and responses to fields and strains, for 1 phase, in our DFT code (96 atoms): 298 s on 8 vCPUs (AMD EPYC).", "HSE06 relaxations and responses to fields and strains, for 1 phase, in our DFT code (96 atoms): 110 s on one H100."]}